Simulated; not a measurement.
{"formula": "YPt6Sn", "space_group": "P4/mmm", "property": "orbital make-up of the electronic states", "method": {"name": "r²SCAN, with Löwdin's projections of the states", "program": "our DFT code", "known_error": "In our tests on 61 crystals, our DFT code and VASP agreed within 0.05 eV on a centre and 1 point on a share nine times in ten, but another choice of orbitals often changes a share by 10 to 60% of itself, and typically moves a centre by 0.1 eV, or by 0.3 for an early metal's d and 0.7 for a metal's p."}, "notes": ["Our DFT code projects the states on free atoms' orbitals, made orthogonal by Löwdin's method, and our own script averages over energy, so counts and shares are approximate.", "A shell's centre is the mean energy of the middle 80% of its filled states, over all its element's atoms, and its marks are the means around their 10% and 90% points. Its count includes its share of the bonds, so a formally empty shell has one too.", "Energies are from the Fermi level, and states are counted down to −12 eV, or −17 for Y 4d, Sn 5s and Sn 5p. A shell may have gaps between its marks, so its centre is a mean and needn't be a level. Weight in a distant band can pull a mark far out, and the centre too.", "Densities of states are of both spins, and are converged to about 5%, except beside narrow peaks and in dips. Those at the Fermi level are averaged over about 0.1 eV, so beside a steep edge they take in its tail.", "The rest of the states lies in shells that aren't named, such as most elements' outer s, or in no orbital, as between the atoms. Most metals' empty p shells aren't projected on, so their neighbours' counts and shares take in part of that weight.", "The d shell of Y is wide enough to take in part of the neighbours' states, so its weight in the filled states and at the Fermi level can be too high.", "These states are calculated without spin–orbit coupling, which would split Pt 5d and Sn 5p."], "structure": {"cell": {"a": 4.069, "c": 8.093}, "sites": [["Y", "1a", 0, 0, 0], ["Pt", "1c", 0.5, 0.5, 0], ["Pt", "1d", 0.5, 0.5, 0.5], ["Pt", "4i", 0, 0.5, 0.2561], ["Sn", "1b", 0, 0, 0.5]], "relaxed_in": "r²SCAN", "starting_structure": "a calculated one from the Alexandria database"}, "values": {"filled_shells": {"Y 4d": {"electrons_per_atom": 2.2, "centre_eV": -3.44, "lower_mark_eV": -5.9, "upper_mark_eV": -1.1}, "Pt 5d": {"electrons_per_atom": 9.0, "centre_eV": -3.21, "lower_mark_eV": -5.4, "upper_mark_eV": -1.1}, "Sn 5s": {"electrons_per_atom": 1.4, "centre_eV": -8.09, "lower_mark_eV": -10.6, "upper_mark_eV": -1.3}, "Sn 5p": {"electrons_per_atom": 2.5, "centre_eV": -5.27, "lower_mark_eV": -7.4, "upper_mark_eV": -1.6}}, "states_at_the_fermi_level_per_eV_per_atom": 0.52, "mean_states_per_eV_per_atom_in_ranges_from_the_fermi_level": {"−1.5 to 0 eV": 0.79, "−0.3 to 0 eV": 0.69, "0 to 0.3 eV": 0.38, "0 to 1.5 eV": 0.31}, "shares_at_the_fermi_level_percent": {"Pt 5d": 81, "Sn 5p": 4, "Y 4d": 3, "Sn 5s": 1, "the rest": 10}, "states_at_the_fermi_level_per_eV_per_atom_of_its_element": {"Y 4d": 0.12, "Pt 5d": 0.56, "Sn 5s": 0.052, "Sn 5p": 0.17}}, "ground_state": {"method": "r²SCAN", "program": "our DFT code", "energy_above_hull_meV_per_atom": 1, "magnetic_order": "none"}, "notes_on_the_results": {"notes": ["Within 1.5 eV of the Fermi level the density of states, per eV and atom and averaged over about 0.1 eV, is highest (1.35) at −1.30 eV. Within 1.5 eV of the Fermi level it is lowest (0.12) at +0.45 eV."]}, "run_times": {"this_property": ["Our DFT code, r²SCAN single point with density of states (8 atoms, 405 k-points, 2,048-point k-mesh for the density of states): 14 s on 16 vCPUs (AMD EPYC)."]}}